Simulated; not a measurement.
{"formula": "C10H18O10Sr", "space_group": "P-1", "property": "orbital make-up of the electronic states", "method": {"name": "r²SCAN+rVV10, with Löwdin's projections of the states", "program": "our DFT code", "known_error": "In our tests on 61 crystals, our DFT code and VASP agreed within 0.05 eV on a centre and 1 point on a share nine times in ten, but another choice of orbitals often changes a share by 10 to 60% of itself, and typically moves a centre by 0.1 eV, or by 0.3 for an early metal's d and 0.7 for a metal's p."}, "notes": ["Our DFT code projects the states on free atoms' orbitals, made orthogonal by Löwdin's method, and our own script averages over energy, so counts and shares are approximate.", "A shell's centre is the mean energy of the middle 80% of its filled states, over all its element's atoms, and its marks are the means around their 10% and 90% points. Its count includes its share of the bonds, so a formally empty shell has one too.", "What a shell has below the lowest energy that is counted, as in the 2s bands of N, O and F, is left out, so its count can be short.", "Energies are from the valence-band top, and states are counted down to −12 eV. A shell may have gaps between its marks, so its centre is a mean and needn't be a level. Weight in a distant band can pull a mark far out, and the centre too.", "The shares of the highest filled and the lowest empty state are means over any states that are degenerate with them. Those within 0.3 eV can differ, since a flatter band nearby can outweigh that state.", "The rest of the states lies in shells that aren't named, such as most elements' outer s, or in no orbital, as between the atoms. Most metals' empty p shells aren't projected on, so their neighbours' counts and shares take in part of that weight.", "The empty d shell of Sr is projected on for the shares, and not for the counts.", "The d shell of Sr is wide enough to take in part of the neighbours' states, so its weight in the filled states can be too high.", "The remaining notes are on the crystal's structure and ground state.", "The gap in r²SCAN+rVV10 is typically 20 to 30% too narrow, by our tests."], "caution": "The crystal's structure or ground state is in some doubt; see the notes after the results.", "structure": {"cell": {"a": 6.958, "b": 10.051, "c": 11.041, "alpha": 111.58, "beta": 98.74, "gamma": 96.46}, "sites": [["Sr", "2i", 0.231, 0.0242, 0.4008], ["H", "2i", -0.0149, 0.0775, 0.8971], ["H", "2i", 0.0576, 0.5314, 0.4065], ["H", "2i", 0.0777, 0.5124, 0.8424], ["H", "2i", 0.1085, 0.4982, 0.0682], ["H", "2i", 0.1634, 0.3452, 0.1986], ["H", "2i", 0.1237, 0.869, 0.7763], ["H", "2i", 0.186, 0.0375, 0.1052], ["H", "2i", 0.1712, 0.7068, 0.6653], ["H", "2i", 0.2384, 0.2923, 0.8918], ["H", "2i", 0.2389, 0.2395, 0.695], ["H", "2i", 0.303, 0.6221, 0.4495], ["H", "2i", 0.3263, 0.3815, 0.6109], ["H", "2i", 0.3632, 0.4855, 0.2321], ["H", "2i", 0.3201, 0.8024, 0.9735], ["H", "2i", 0.3617, 0.6454, 0.8497], ["H", "2i", 0.4629, 0.2001, 0.2494], ["H", "2i", 0.4878, 0.9566, 0.8697], ["H", "2i", 0.471, 0.2478, 0.6904], ["C", "2i", 0.0784, 0.53, 0.1684], ["C", "2i", 0.1119, 0.6944, 0.2285], ["C", "2i", 0.2075, 0.5162, 0.3912], ["C", "2i", 0.2112, 0.4632, 0.2438], ["C", "2i", 0.2612, 0.4092, 0.4502], ["C", "2i", 0.234, 0.8227, 0.7206], ["C", "2i", 0.2473, 0.8875, 0.6167], ["C", "2i", 0.3821, 0.2224, 0.0103], ["C", "2i", 0.4194, 0.7619, 0.9051], ["C", "2i", 0.4306, 0.8409, 0.8115], ["O", "2i", 0.0364, 0.2417, 0.7754], ["O", "2i", 0.0876, 0.8995, 0.5527], ["O", "2i", 0.1473, -0.0245, 0.1507], ["O", "2i", 0.2372, 0.133, -0.0018], ["O", "2i", 0.2577, 0.2811, 0.3839], ["O", "2i", 0.2844, 0.7642, 0.2805], ["O", "2i", 0.3071, 0.4654, 0.5822], ["O", "2i", 0.3379, 0.2441, 0.6418], ["O", "2i", 0.3745, 0.3127, 0.9488], ["O", "2i", 0.4125, 0.925, 0.5943]], "relaxed_in": "r²SCAN+rVV10", "starting_structure": "a measured one from the Crystallography Open Database"}, "values": {"filled_shells": {"H 1s": {"electrons_per_atom": 0.6, "centre_eV": -5.03, "lower_mark_eV": -9.2, "upper_mark_eV": -2.0}, "C 2p": {"electrons_per_atom": 2.5, "centre_eV": -4.57, "lower_mark_eV": -7.9, "upper_mark_eV": -1.8}, "O 2p": {"electrons_per_atom": 4.8, "centre_eV": -3.28, "lower_mark_eV": -7.5, "upper_mark_eV": -0.5}}, "shares_within_0.3_eV_of_the_valence_band_top_percent": {"O 2p": 87, "C 2p": 8, "Sr 4d": 2, "H 1s": 1, "the rest": 3}, "shares_within_0.3_eV_of_the_conduction_band_bottom_percent": {"C 2p": 51, "O 2p": 31, "H 1s": 10, "Sr 4d": 1, "the rest": 7}, "shares_of_the_highest_filled_state_percent": {"O 2p": 94, "C 2p": 3, "Sr 4d": 1, "the rest": 2}, "shares_of_the_lowest_empty_state_percent": {"C 2p": 51, "O 2p": 31, "H 1s": 10, "the rest": 8}}, "ground_state": {"method": "r²SCAN+rVV10", "program": "our DFT code", "energy_above_hull_meV_per_atom": 88, "magnetic_order": "none"}, "notes_on_the_results": {"notes": ["The remaining notes are on the crystal's structure and ground state.", "The crystal's relaxation moved far from the starting structure.", "Its volume ends 10% smaller than in the measured structure from which it began. The calculation leaves out thermal and zero-point expansion."]}, "run_times": {"this_property": ["Our DFT code, r²SCAN+rVV10 single point with density of states, 2 runs (78 atoms, 36 k-points, 288-point k-mesh for the density of states): 3.8 to 7.6 min each on 16 vCPUs.", "Of these, the runs added for the analysis of the shells (methods run: r²SCAN+rVV10) used 61 vCPU-minutes.", "Of these, the runs added for the analysis of the band edges (methods run: r²SCAN+rVV10) used 2.0 vCPU-hours.", "A calculation may also rest on runs that weren't added for it."]}}